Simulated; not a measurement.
{"formula": "Ca5MgZn6", "space_group": "Immm", "property": "optical response and colour of a metal", "method": {"name": "r²SCAN", "program": "dft", "known_error": "In our tests on 21 metals, its reflectance near 633 nm missed the measured one by 4 percentage points in the median, but by 19 to 28 in copper, TiN and AuAl₂, and in an earlier test by 38 in VN."}, "notes": ["The spectrum is that of independent particles, without local fields or spin–orbit coupling. The free electrons' damping isn't calculated, but taken as 0.1 eV. The transitions between bands are smeared by 0.1 eV, and their lifetimes, which would smooth peaks and dips, are left out.", "A reflectance is a flat surface's at normal incidence, and the colour is that of its mirror reflection in daylight. They and ε are means over polarisations. The film is free-standing and has that mean ε, and the sunlight is AM1.5G. The sphere is far smaller than the wavelength, and a value for a range is a mean over photon energy. The dip is the lowest clear local minimum from 390 to 750 nm, and its place is only rough.", "The lowest plasmon is taken as the first energy at which ε₁ rises through zero with an ε₂ under 2, or under 5 if that zero is sharp. The strongest peak of energy loss can lie far higher. Over 8 eV ε₁ often grazes zero, so the plasmon can be many eV wide, and another zero could have counted. Its energy hasn't been tested against measurement."], "values": {"unscreened_plasma_energy_of_free_electrons_eV": 4.87, "least_unscreened_plasma_energy_over_polarisations_eV": 4.36, "polarisation_of_plasmon_and_onset": "along b", "lowest_plasmon_eV": 11.75, "interband_onset_eV": null, "reflectance_percent": {"450 nm": 59, "550 nm": 57, "633 nm": 57, "650 nm": 60}, "permittivity_at_633_nm": {"ε1": -5.5, "ε2": 9.0}, "dip_in_reflectance": {"wavelength_nm": 610, "reflectance_percent": 55}, "interband_ε2": {"0.5 eV": 91, "0.75 eV": 32, "1 eV": 17, "1.25 eV": 11, "1.5 eV": 8.3, "2 eV": 9.3, "3 eV": 6.0, "5 eV": 4.2}, "plasmonic_quality_−ε1/ε2_at_633_nm": 0.61, "colour_CIELAB": {"L*": 80, "a*": 0, "b*": -1, "C*": 1}, "sunlight_absorbed_by_an_opaque_piece_percent": 28, "daylight_through_a_10_nm_film_percent": 37, "width_of_hyperbolic_range_eV": 0.0, "absorption_of_a_small_sphere_in_water_um2_per_um3": {"400 to 700 nm": 29, "700 to 1350 nm": 4.8}, "mean_interband_ε2_from_800_to_2500_nm": 24}, "structure": {"cell": {"a": 5.033, "b": 7.203, "c": 15.263}, "sites": [["Ca", "2a", 0, 0, 0], ["Ca", "4i", 0, 0, 0.3264], ["Ca", "4j", 0.5, 0, 0.1647], ["Mg", "2d", 0.5, 0, 0.5], ["Zn", "4h", 0, 0.2225, 0.5], ["Zn", "8l", 0, 0.2694, 0.1567]], "relaxed_in": "r²SCAN", "starting_structure": "a calculated one from the Alexandria database"}, "ground_state": {"method": "r²SCAN", "program": "dft", "energy_above_hull_meV_per_atom": 66, "magnetic_order": "none"}, "notes_on_the_results": {"notes": ["The free electrons' plasma energy is 4.87 eV (4.4 along a, 5.4 along b and 4.8 along c). The plasmon is given for light polarised along b, where the crystal conducts best. With the transitions between bands, the lowest plasmon lies at 11.75 eV, where that polarisation's ε₁ rises through zero and ε₂, with the free electrons' part, is 0.27.", "Up to 8 eV, the mean ε₂ of the transitions between bands has local peaks of 11 at 2.2 eV and 2.3 at 7.4 eV. For light polarised along b, the ε₂ of the transitions between bands is already over 1 at 0.3 eV, the lowest energy that is looked at, so no onset is given. A clear window, in which it stays under 1 just above the plasmon, is looked for only where the plasmon lies under 5 eV.", "The absorption of a small sphere of it in water has no strong, clear peak between 0.5 and 5 eV, but rises to 127 μm² per μm³ by 5 eV. The sphere's plasmon needs ε₁ near −3.5 and a small ε₂."]}, "run_times": {"this_property": ["r²SCAN single point with independent-particle optics (12 atoms, 240 k-points, 120-point k-mesh for the optics, 172 bands, k·p interpolation between the k-points): 2.3 min on 4 vCPUs (AMD EPYC)."]}}